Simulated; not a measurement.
{"property": "binding of a point defect to a dislocation", "host": "GaN", "host_structure": "wurtzite", "dislocation": "threading screw (c-type) dislocation", "burgers_vector": "[0001], 5.18 Å long", "line": "[0001]", "form": "a bonding that the learned potential proposed", "defect": "O in place of N", "series": ["Substitutes for N, and its vacancy, at the threading screw (c-type) dislocation in GaN, by defect", "O in place of N at the dislocations of GaN, by dislocation"], "definition": "The defect's energy in the perfect crystal less that at its best place found at the core, each over the same cell without it, so that a positive value means attraction. The defect is defined by the atoms added and removed, and may take any shape. The main value has the Fermi level at the middle of each method's own gap, and on each side the charge that HSE06 makes stable there, among those found. The cores' own bands keep their filling.", "cell": "A periodic cell of 672 atoms, 10.4 Å long along the line, has two straight dislocations of opposite sign. Each lies 18 Å from the nearest other, and the cell was strained to cancel its mean stress, except along the line. One dislocation takes the defect.", "method": "Plane-wave PAW DFT in our DFT code, at 0 K, with no vibrations or spin–orbit coupling. Every run has a cutoff of 330 eV (the middle of its fade, and below the program's default for many elements) and Gaussian smearing of 0.01 eV. r²SCAN relaxed the structures, at its own lattice. The values in HSE06 and a dielectric-dependent r²SCAN hybrid (18.4% exact exchange, which is 1/ε∞ in r²SCAN) are single points on those. Each supercell's energy follows our DFT code's search for lower electronic states, magnetic ones included. The reference is a perfect supercell of 672 atoms with the same length along the line. Forces are under 0.02 eV/Å, at the k-point (¼, ¼, ¼). Charged cells have Kumagai and Oba's correction, with r²SCAN's static permittivity (a mean of 9.9), and the two cells are aligned by the potential at the atoms farthest from the cores. A charge counts only where our own test finds its carriers bound to the defect, and not spread through the cell or along a core. A carrier that only a hybrid's own relaxation would trap is missed.", "search": "At the core the learned potential PET-MAD made 62 relaxations, from unlike sites and from random leaps. At each charge of the main search another learned potential relaxed 42 starts. DFT relaxed 22 structures: the lowest of those and some sites picked for their strain or bonding, and at other charges its own lowest and some with a bond opened. The perfect crystal was searched likewise, with 3 in DFT.", "known_errors": "This kind of calculation missed its small check against measurements. In Si, r²SCAN binds neutral O 44% and neutral B 90% more strongly than measured, and neutral Au 53% more weakly, though measurements average over sites. A weaker check of sites, mostly against images of nitride alloys, passed with 9 of 10: in eight cases in GaN, AlN and diamond (four from one experiment) r²SCAN puts the solute on the observed side of the core, as its size alone would, and in GaN it picks the dislocation that gathers more Al, but not the one that gathers more Mg. Binding energies in other hosts, and the charge levels, are unchecked. In 15 repeats, a cell with 1.8 times the atoms changed r²SCAN's binding by 0.025 eV (3%) on average, and by up to 0.08 eV (20%) for a charged dopant in GaAs. In 5, a longer line changed it by 0.016 eV (1%) on average. In 29 random cases, two searches from different seeds, one twice as wide and neither with exchanges of atoms, gave main values within 0.05 eV in 25. For a vacancy and an interstitial in SiC they differed by 0.6 and 0.7 eV (19 and 66%). In 6 cases the energy at some charge differed by over 0.1 eV, so the other charges and the levels are less sure. On 67 bindings in 14 semiconductors, r²SCAN in VASP differed by 0.024 eV (2%) on average, and at most by 0.18 eV (43%), for Cu in InP. That leaves out five in which VASP ended in another spin state, and those in which it gave no value. In 58 tests of r²SCAN, PBEsol and RPBE on small cells, these settings gave forces within 0.5% of those at 600 eV with the default cores.", "charge": {"at_the_core": 1, "in_the_perfect_crystal": 1}, "binding_energy_eV": {"r²SCAN": 1.17, "HSE06": 1.22, "dielectric-dependent r²SCAN hybrid": 1.32}, "agreement": "All find attraction. They span 0.15 eV, or 12% of their mean size.", "by_charge": {"+2": {"r²SCAN at the core": "leaves holes in a band", "r²SCAN in the perfect crystal": "not calculated"}, "+1": {"r²SCAN at the core": "3 Ga at 1.84–1.92 Å, 0.0 μB", "r²SCAN in the perfect crystal": "4 Ga at 2.03–2.04 Å, 0.0 μB", "binding_eV": {"r²SCAN": 1.17, "HSE06": 1.22}}, "0": {"r²SCAN at the core": "3 Ga at 1.89–2.01 Å, 1.0 μB", "r²SCAN in the perfect crystal": "leaves electrons in a band"}, "−1": {"r²SCAN at the core": "3 Ga at 1.86–1.97 Å, 0.0 μB", "r²SCAN in the perfect crystal": "leaves electrons in a band"}, "−3": {"r²SCAN at the core": "leaves electrons in a band", "r²SCAN in the perfect crystal": "not calculated"}}, "charge_levels": {"about": "Transitions between the charges that count, in eV above the perfect crystal's valence edge, so with no shallow, hydrogen-like ones. HSE06 has only the charges that r²SCAN makes stable, or nearly so, in or near its gap, at the core or in the crystal. The core's are given only within the window in which the clean core stays neutral, as judged by the clean array's bands and by opening a bond to trap two carriers, with like trials of one.", "r²SCAN": {"crystal's_gap": 2.37, "in_the_perfect_crystal": "none found", "window": [1.02, 2.25], "at_the_core": {"+1/−1": 1.82}, "binding_eV_with_the_Fermi_level_at_the_window's_ends": [1.17, 2.02]}, "HSE06": {"crystal's_gap": 3.21, "in_the_perfect_crystal": "none found", "window": [1.36, 3.07], "at_the_core": {"+1/−1": 2.44}, "binding_eV_with_the_Fermi_level_at_the_window's_ends": [1.22, 2.47]}}, "by_place": {"about": "r²SCAN's binding at each unlike place that it relaxed, with the charge +1 there and in the perfect crystal. It leaves out 2 where the defect didn't hold that charge or the other dislocation changed, which may be lower.", "columns": ["x from the core's middle (Å)", "y", "the clean site's volume (% over the crystal's)", "nearest atoms", "binding (eV)"], "rows": [[1.9, -0.2, 7.3, "3 Ga at 1.84–1.92 Å", 1.17], [2.1, 2.1, 0.3, "3 Ga at 1.84–1.92 Å", 0.96], [-9.3, 8.5, 0.0, "4 Ga at 2.03–2.04 Å", 0.0, "between the dislocations"], [0.0, -0.5, -3.9, "1 N at 1.48 Å", -0.32], [-1.1, 0.3, -11.1, "1 N at 1.50 Å", -0.72]]}, "structures_in_r²SCAN": {"about": "Of the main states. Atoms are given in Å from the guest, with z along the line, and at the core y normal to {1-100}. The crystal's nearest neighbours are 1.95 Å apart. A Löwdin charge depends on its basis, and suits only a comparison of the two places.", "clean_core": {"period_ang": 5.18, "in_5.18_ang_of_line": {"rings_of_3_4_5_or_7_atoms": {"4": 2, "7": 12}, "atoms_without_their_four_usual_neighbours": {"Ga bonded to 1 Ga and 3 N": 2, "N bonded to 3 Ga and 1 N": 2}}, "shortest_and_longest_bonds_ang": {"Ga–N": [1.88, 2.18], "Ga–Ga": [2.25, 2.25], "N–N": [1.48, 1.48]}, "least_and_greatest_bond_angle_deg": [73, 135]}, "at_the_core": {"ang_from_the_core's_middle": 1.9, "clean_site's_Voronoi_volume_percent_over_the_crystal's": 7.3, "clean_site's_neighbours": {"Ga": 4}, "electron's_potential_energy_at_the_clean_site_over_the_far_atoms'_eV": 0.3, "nearest_atoms": "3 Ga at 1.84–1.92 Å", "ang_off_its_site": 0.46, "host_atoms_that_moved_over_0.3_bonds": 1, "Lowdin_charge_e": -0.7, "moment_added_to_the_cell_muB": 0.0, "charge_correction_eV": 0.05, "atoms": ["O 0.00 0.00 0.00", "Ga 1.60 -0.62 0.66", "Ga 0.01 0.40 -1.85", "Ga -1.69 -0.85 -0.36", "N -0.08 2.28 -1.66", "N 1.68 -2.35 -0.32", "N -1.80 -0.37 -2.36", "N 1.51 -0.38 2.61", "N 1.58 -0.44 -2.56", "N -1.43 -2.61 -0.97", "N 3.13 0.45 0.25", "Ga -0.03 2.74 1.79", "N -1.74 -0.27 2.82", "Ga -3.28 0.49 0.55", "Ga 0.06 -3.36 -0.02", "Ga 0.02 0.56 3.45"]}, "in_the_perfect_crystal": {"nearest_atoms": "4 Ga at 2.03–2.04 Å", "ang_off_its_site": 0.0, "host_atoms_that_moved_over_0.3_bonds": 0, "Lowdin_charge_e": -0.66, "moment_added_to_the_cell_muB": 0.0, "charge_correction_eV": 0.06, "atoms": ["O 0.00 0.00 0.00", "Ga -1.66 0.96 0.66", "Ga 0.00 -1.92 0.66", "Ga 1.66 0.96 0.66", "Ga 0.00 0.00 -2.04", "N -1.59 0.92 -2.58", "N 1.59 0.92 -2.58", "N 0.00 -1.84 -2.58", "N 1.58 0.91 2.59", "N 0.00 -1.83 2.59", "N -1.58 0.91 2.59", "N 1.58 2.75 0.00", "N -1.58 2.75 0.00", "N -1.59 -2.74 0.00", "N 3.17 -0.01 0.00", "N -3.17 -0.01 0.00", "N 1.59 -2.74 0.00", "Ga 0.00 0.00 3.24"]}}, "run_times": ["r²SCAN relaxation of the host alone in the dipole's cell, with a search for lower electronic states, in our DFT code (672 atoms): 733 s on 32 vCPUs (AMD EPYC).", "a search of a defect's sites and shapes, with the learned potential PET-MAD, 2 runs (672 atoms): 211 to 426 s each on 16 vCPUs (AMD EPYC, Intel Xeon).", "r²SCAN relaxation of the defect in the dipole's cell, with a search for lower electronic states, in our DFT code, 18 runs (672 atoms): 938 to 11,804 s each on 32 vCPUs (AMD EPYC, Intel Xeon).", "relaxations with a learned potential, and not DFT, 8 runs (672 atoms): 5 to 18 s each on one shared H100.", "r²SCAN relaxation of the defect in the dipole's cell, with a search for lower electronic states, in our DFT code, 4 runs (672 atoms): 38 to 273 s each on one H100.", "r²SCAN relaxation of the host after the guest has left, in the dipole's cell, with a search for lower electronic states, in our DFT code (672 atoms): 52 s on one H100.", "r²SCAN relaxation of the host after the guest has left, in the dipole's cell, with a search for lower electronic states, in our DFT code, 2 runs (672 atoms): 837 to 1,015 s each on 32 vCPUs (AMD EPYC).", "HSE06 single point of the defect in the dipole's cell, with a search for lower electronic states, in our DFT code, 2 runs (672 atoms): 88 to 94 s each on one H100.", "HSE06 single point of the host alone in the dipole's cell, with a search for lower electronic states, in our DFT code (672 atoms): 83 s on one H200.", "r²SCAN relaxation of carriers that the clean core traps, in the dipole's cell, with a search for lower electronic states, in our DFT code, 8 runs (672 atoms): 875 to 9,835 s each on 32 vCPUs (AMD EPYC, AMD EPYC 9755, Intel Xeon).", "HSE06 single point of carriers that the clean core traps, in the dipole's cell, with a search for lower electronic states, in our DFT code (672 atoms): 83 s on one H200.", "HSE06 single point of carriers that the clean core traps, in the dipole's cell, with a search for lower electronic states, in our DFT code, which lacked memory, which ended unfinished, 2 runs: 1,740 to 2,451 s each on 60 vCPUs (AMD EPYC).", "HSE06 single point of carriers that the clean core traps, in the dipole's cell, with a search for lower electronic states, in our DFT code, 2 runs (672 atoms): 4,085 to 4,305 s each on 32 vCPUs (Intel Xeon).", "dielectric-dependent r²SCAN hybrid single point of the defect in the dipole's cell, with a search for lower electronic states, in our DFT code (672 atoms): 109 s on one H100.", "dielectric-dependent r²SCAN hybrid single point of the host alone in the dipole's cell, with a search for lower electronic states, in our DFT code (672 atoms): 111 s on one H100.", "r²SCAN relaxation of the host alone in the perfect supercell, with a search for lower electronic states, in our DFT code (672 atoms): 531 s on 32 vCPUs (AMD EPYC).", "r²SCAN relaxation of the defect in the perfect supercell, with a search for lower electronic states, in our DFT code, 3 runs (672 atoms): 925 to 2,158 s each on 32 vCPUs (AMD EPYC, Intel Xeon).", "HSE06 single point of the defect in the perfect supercell, with a search for lower electronic states, in our DFT code (672 atoms): 81 s on one H100.", "HSE06 single point of the host alone in the perfect supercell, with a search for lower electronic states, in our DFT code (672 atoms): 81 s on one H100.", "dielectric-dependent r²SCAN hybrid single point of the defect in the perfect supercell, with a search for lower electronic states, in our DFT code (672 atoms): 105 s on one H100.", "dielectric-dependent r²SCAN hybrid single point of the host alone in the perfect supercell, with a search for lower electronic states, in our DFT code (672 atoms): 99 s on one H200."]}